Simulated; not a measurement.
{"material": "amorphous SiO₂/largely crystalline HfO₂ with an oxide layer of 50% Ce and 50% Ti", "family": "dipole layers between amorphous silica and largely crystalline hafnia", "design": {"dopant": "Ti", "codopant": "Ce", "share": 50}, "added_cations_1e14_per_cm2": {"Ce": 3.63, "Ti": 3.63}, "method": "Learned potentials made this structure. NEP89 quenched the two films, and PET-MAD relaxed them, and then, with every mass set to 25 u, melted the middle of the stack at 5000 K, held it at 3200 K for 4.5 ps, cooled it to 1400 K in 9 ps and then to 100 K, and relaxed it. r²SCAN at 500 eV (PAW, Γ point, dipole correction) then relaxed it for up to 12 steps, towards 0.12 eV/Å. Atoms tagged 0 stayed where the potentials put them, and those tagged 2 moved as one body. The undoped stacks' and crystalline oxides' values were calculated beforehand in the DFT code, with the same PAW files. A threshold shift is the vacuum step of a blank, which is the same stack with a layer of HfO₂, less this stack's.", "check_against_measurements": "This method missed its check: for six elements, differences between mean shifts were 0.32 V off, where 0.25 was allowed and predicting no change gives 0.44. That supports a large change's direction, and not its size. The other quantities are unchecked. No measured shift was compared for Ce. Measured with Ti alone, in other stacks: about +0.25 V for 1 nm of its oxide (Maeng et al., Applied Physics Letters 96, 082905, 2010).", "limits": "There is no silicon channel, gate metal or fixed charge, and the layer was put at the interface by hand. The potentials have no explicit long-range electrostatics. PET-MAD's energies favour large dipoles more than r²SCAN's do, so it probably exaggerates differences between layers. The slab's free faces can set its gap. The melt's height is fixed by an assumed volume for each oxide, which the added thickness mostly repeats.", "note": "This is one small glass. Its step scatters from glass to glass by 0.6 to 1.2 V, depending on the layer, so only the mean of many is a prediction. A state's shares are as the DFT code divides it among the atoms, and another division would give other shares.", "zero_of_the_shifts": "The blank only adds HfO₂ to HfO₂, which should shift nothing, yet its vacuum step lies 0.26 ± 0.05 V from that of the stack with no layer, for an unknown cause. So the zero of these shifts is unsure by about that much, and those from the blank were mostly more negative than the measured ones.", "threshold_shift_of_all_cells_V": {"mean": -0.348, "standard_error": 0.055, "cells": 124, "mean_from_the_stack_with_no_layer": -0.085}, "r2SCAN": {"vacuum_step_hafnia_less_silica_eV": -0.311, "slab_gap_eV": 1.59, "highest_filled_state_shares": {"O": 0.94, "Si": 0.02, "Hf": 0.02, "Ce": 0.01, "Ti": 0.0}, "lowest_empty_state_shares": {"O": 0.04, "Si": 0.0, "Hf": 0.0, "Ce": 0.96, "Ti": 0.0}, "threshold_shift_V": -1.249, "largest_force_left_eV_per_angstrom": 0.1, "dopants": {"Ce": {"effective_coordination_number": 5.74, "oxygen_bond_angstrom": 2.266, "share_of_its_oxygens_on_Si": 0.44, "share_of_its_oxygens_on_Hf": 0.74}, "Ti": {"effective_coordination_number": 4.2, "oxygen_bond_angstrom": 1.883, "share_of_its_oxygens_on_Si": 0.35, "share_of_its_oxygens_on_Hf": 0.53}}, "Si_O_Si_bridges": 36, "oxygens_on_one_Si": 23, "O_O_bonds": 0}, "structure_from_the_learned_potentials": {"cell_angstrom": [10.5, 10.5, 29.0], "elements": "O O Si O O O O Si Si O O Si O O O Si O O Si Si Si O O Si O O O Si O O Si Si O O O O O Si Si O O O Si Si O O Si O O Si O O O O O O O O O Si O Si Si O O O O Si Si O O Si O Hf O Hf O Hf Hf O O Hf Hf O O O O Hf O O O O O O O Hf O Hf O Hf O Hf O O Hf O O Hf O O O Hf O Hf O O O O O Hf O O O Hf O O O O Hf Hf O Hf Hf Hf O O O Hf O O O O O Hf Ce O Ce O O O O O O Ti Ce O O O O O Ti O Ti O Ti O Ce O", "tags": "011101000101001110010010000011001100010010101110111010100001101011110111112211121121222211222112111112122111222222221111121112121221121222211222111111111111111111111111", "positions_angstrom": [[2.293, 9.936, 7.09], [7.549, 0.087, 9.952], [4.836, 0.287, 16.098], [2.628, 5.355, 10.886], [10.026, 10.475, 7.296], [9.221, 1.233, 17.344], [7.614, 9.796, 5.987], [3.198, 8.731, 6.496], [0.568, 2.601, 8.564], [8.15, 8.282, 18.713], [9.346, 1.275, 5.199], [4.19, 1.754, 11.264], [1.461, 1.271, 8.571], [9.196, 4.045, 5.33], [8.301, 1.632, 11.82], [7.074, 6.418, 9.458], [7.104, 9.34, 12.078], [6.15, 9.936, 8.142], [1.002, 10.329, 7.99], [6.886, 8.418, 13.464], [3.392, 6.002, 7.372], [3.493, 7.612, 7.649], [4.318, 0.954, 17.506], [0.441, 7.893, 5.696], [5.853, 1.203, 6.181], [0.282, 7.858, 7.338], [1.754, 5.787, 7.439], [6.083, 5.442, 6.638], [7.177, 7.965, 9.753], [5.297, 2.119, 12.372], [0.398, 6.431, 8.148], [9.341, 2.633, 6.12], [7.651, 7.018, 13.11], [3.8, 3.019, 10.322], [2.081, 8.043, 5.424], [0.166, 2.857, 7.022], [4.703, 9.292, 6.014], [2.957, 4.256, 9.72], [6.062, 10.117, 6.526], [10.09, 9.16, 5.115], [3.031, 4.822, 16.318], [6.029, 2.026, 8.642], [1.518, 0.696, 12.713], [9.2, 10.286, 5.89], [0.93, 9.392, 9.308], [1.503, 3.785, 9.146], [6.98, 3.17, 19.091], [9.614, 5.577, 7.552], [2.868, 1.188, 11.978], [4.542, 5.251, 16.741], [9.843, 2.415, 9.642], [6.267, 6.156, 8.081], [8.717, 1.484, 14.724], [4.55, 5.86, 6.171], [4.877, 0.546, 10.348], [10.116, 6.56, 5.184], [7.469, 5.895, 5.865], [5.995, 3.833, 6.642], [8.076, 2.392, 7.099], [6.119, 0.552, 9.317], [3.558, 0.292, 15.041], [9.087, 5.544, 5.976], [9.757, 2.081, 11.25], [3.85, 4.76, 8.342], [3.03, 1.617, 19.77], [1.452, 7.996, 11.468], [7.63, 5.454, 10.545], [0.371, 8.315, 10.341], [6.465, 2.39, 7.124], [7.546, 9.493, 14.497], [0.172, 6.802, 9.666], [7.863, 9.182, 10.666], [6.258, 6.849, 19.416], [8.331, 6.373, 19.855], [4.658, 0.464, 21.876], [8.15, 1.726, 23.455], [8.491, 2.546, 19.485], [9.634, 7.6, 17.4], [0.926, 5.196, 16.19], [6.396, 2.877, 23.884], [1.838, 9.786, 13.477], [3.499, 8.734, 14.343], [9.897, 4.311, 22.352], [9.975, 9.972, 20.218], [4.658, 5.714, 21.87], [9.904, 0.435, 23.829], [1.147, 0.469, 21.871], [4.652, 6.973, 23.452], [4.484, 6.775, 17.396], [0.997, 4.502, 14.334], [9.906, 8.126, 23.882], [8.154, 8.442, 22.068], [4.655, 8.44, 22.063], [6.36, 9.81, 20.258], [6.521, 4.363, 20.138], [4.651, 1.726, 23.455], [9.768, 3.757, 16.238], [1.029, 5.744, 19.668], [7.414, 7.145, 16.421], [4.57, 5.768, 19.707], [2.681, 6.97, 13.54], [1.148, 1.726, 23.454], [8.39, 4.538, 14.046], [1.147, 3.193, 22.062], [1.15, 6.977, 23.448], [2.897, 9.689, 20.285], [0.566, 2.054, 19.047], [10.093, 3.144, 14.192], [6.407, 0.435, 23.826], [4.65, 3.188, 22.06], [2.9, 5.684, 23.814], [9.903, 9.563, 22.355], [8.146, 5.719, 21.871], [2.899, 4.307, 22.35], [8.148, 3.192, 22.064], [1.142, 5.717, 21.868], [2.851, 4.456, 20.168], [10.162, 7.247, 19.64], [4.562, 9.049, 18.562], [6.263, 8.187, 17.687], [5.835, 5.033, 15.836], [2.901, 8.124, 23.88], [8.747, 5.718, 18.036], [4.626, 0.298, 19.586], [9.836, 4.769, 20.29], [6.401, 5.684, 23.828], [1.132, 6.843, 17.637], [6.401, 8.125, 23.885], [2.815, 8.206, 17.994], [6.406, 9.559, 22.358], [8.158, 0.468, 21.873], [1.27, 0.333, 19.798], [7.88, 5.159, 16.202], [6.399, 4.31, 22.354], [7.114, 10.123, 17.388], [9.898, 2.878, 23.882], [2.901, 0.434, 23.822], [8.152, 6.974, 23.456], [2.9, 2.875, 23.88], [9.668, 9.371, 16.268], [5.066, 9.154, 16.056], [1.153, 8.443, 22.058], [9.897, 5.685, 23.824], [2.904, 9.559, 22.355], [2.767, 2.972, 18.216], [1.656, 1.984, 16.61], [6.939, 1.172, 13.358], [10.018, 3.419, 12.146], [4.678, 4.38, 18.174], [0.329, 0.868, 11.589], [9.401, 8.787, 10.841], [0.901, 4.328, 18.098], [6.112, 1.813, 19.337], [8.276, 0.08, 16.008], [1.33, 0.141, 15.871], [9.812, 6.354, 15.81], [6.09, 1.073, 15.387], [1.508, 9.792, 18.043], [10.254, 6.142, 12.434], [0.946, 1.595, 13.96], [1.695, 6.345, 12.243], [2.412, 8.49, 15.982], [9.72, 2.845, 18.056], [7.402, 3.63, 17.584], [8.613, 5.585, 12.527], [5.294, 8.285, 13.551], [8.102, 0.212, 19.435], [2.894, 6.912, 19.589]]}, "structure_after_r2SCAN": {"cell_angstrom": [10.5, 10.5, 29.0], "elements": "O O Si O O O O Si Si O O Si O O O Si O O Si Si Si O O Si O O O Si O O Si Si O O O O O Si Si O O O Si Si O O Si O O Si O O O O O O O O O Si O Si Si O O O O Si Si O O Si O Hf O Hf O Hf Hf O O Hf Hf O O O O Hf O O O O O O O Hf O Hf O Hf O Hf O O Hf O O Hf O O O Hf O Hf O O O O O Hf O O O Hf O O O O Hf Hf O Hf Hf Hf O O O Hf O O O O O Hf Ce O Ce O O O O O O Ti Ce O O O O O Ti O Ti O Ti O Ce O", "tags": "011101000101001110010010000011001100010010101110111010100001101011110111112211121121222211222112111112122111222222221111121112121221121222211222111111111111111111111111", "positions_angstrom": [[2.293, 9.936, 7.09], [7.778, 0.112, 9.743], [4.958, 0.468, 15.769], [2.681, 5.276, 10.939], [10.026, 10.475, 7.296], [9.495, 1.478, 16.955], [7.614, 9.796, 5.987], [3.198, 8.731, 6.496], [0.568, 2.601, 8.564], [8.409, 8.503, 18.368], [9.346, 1.275, 5.199], [4.212, 1.762, 11.19], [1.461, 1.271, 8.571], [9.196, 4.045, 5.33], [8.13, 1.891, 11.528], [7.161, 6.458, 9.385], [7.185, 9.415, 11.842], [6.15, 9.936, 8.142], [1.002, 10.329, 7.99], [6.978, 8.577, 13.271], [3.392, 6.002, 7.372], [3.493, 7.612, 7.649], [4.368, 1.1, 17.163], [0.441, 7.893, 5.696], [5.853, 1.203, 6.181], [0.282, 7.858, 7.338], [1.754, 5.787, 7.439], [6.083, 5.442, 6.638], [7.443, 7.995, 9.562], [5.126, 2.24, 12.418], [0.398, 6.431, 8.148], [9.341, 2.633, 6.12], [7.708, 7.151, 13.014], [3.86, 2.98, 10.191], [2.081, 8.043, 5.424], [0.166, 2.857, 7.022], [4.703, 9.292, 6.014], [2.972, 4.237, 9.717], [6.062, 10.117, 6.526], [10.09, 9.16, 5.115], [3.246, 5.078, 15.931], [6.029, 2.026, 8.642], [1.5, 0.771, 12.514], [9.2, 10.286, 5.89], [1.012, 9.359, 9.298], [1.506, 3.774, 9.161], [7.154, 3.377, 18.667], [9.614, 5.577, 7.552], [2.814, 1.106, 11.643], [4.743, 5.504, 16.385], [9.776, 2.445, 9.516], [6.267, 6.156, 8.081], [8.853, 1.682, 14.353], [4.55, 5.86, 6.171], [5.125, 0.566, 10.46], [10.116, 6.56, 5.184], [7.469, 5.895, 5.865], [5.995, 3.833, 6.642], [8.076, 2.392, 7.099], [6.26, 0.565, 9.306], [3.728, 0.448, 14.659], [9.087, 5.544, 5.976], [9.665, 2.171, 11.114], [3.85, 4.76, 8.342], [3.23, 1.79, 19.454], [1.591, 7.878, 11.455], [7.653, 5.505, 10.509], [0.506, 8.267, 10.365], [6.465, 2.39, 7.124], [7.651, 9.708, 14.242], [0.2, 6.791, 9.658], [8.057, 9.223, 10.511], [6.515, 7.054, 19.086], [8.574, 6.586, 19.5], [4.89, 0.617, 21.491], [8.382, 1.878, 23.07], [8.66, 2.761, 19.062], [9.911, 7.822, 17.076], [1.183, 5.458, 15.831], [6.628, 3.03, 23.499], [1.821, 9.892, 13.335], [3.586, 8.857, 14.104], [10.128, 4.464, 21.968], [10.194, 10.172, 19.858], [4.889, 5.866, 21.485], [10.135, 0.588, 23.444], [1.378, 0.622, 21.486], [4.884, 7.126, 23.067], [4.685, 6.98, 17.149], [1.167, 4.792, 13.877], [10.137, 8.279, 23.497], [8.385, 8.594, 21.684], [4.886, 8.593, 21.678], [6.6, 10.023, 19.876], [6.706, 4.538, 19.752], [4.882, 1.878, 23.07], [10.052, 3.997, 15.913], [1.271, 5.916, 19.314], [7.61, 7.385, 16.076], [4.828, 5.952, 19.326], [2.735, 7.028, 13.588], [1.379, 1.879, 23.069], [8.511, 4.655, 13.865], [1.378, 3.346, 21.677], [1.381, 7.129, 23.064], [3.072, 9.809, 19.838], [0.763, 2.288, 18.746], [10.241, 3.31, 13.956], [6.638, 0.588, 23.442], [4.881, 3.34, 21.675], [3.131, 5.837, 23.429], [10.134, 9.716, 21.97], [8.377, 5.872, 21.486], [3.13, 4.459, 21.965], [8.379, 3.345, 21.679], [1.373, 5.87, 21.484], [3.099, 4.612, 19.771], [10.413, 7.439, 19.306], [4.814, 9.26, 18.24], [6.508, 8.413, 17.368], [6.013, 5.332, 15.446], [3.132, 8.276, 23.495], [8.982, 5.959, 17.668], [4.858, 0.511, 19.243], [10.073, 4.924, 19.882], [6.632, 5.837, 23.443], [1.396, 7.04, 17.316], [6.632, 8.278, 23.5], [3.008, 8.478, 17.878], [6.637, 9.712, 21.973], [8.39, 0.621, 21.488], [1.478, 0.566, 19.455], [8.049, 5.415, 15.853], [6.63, 4.463, 21.969], [7.363, 10.354, 17.056], [10.129, 3.03, 23.497], [3.132, 0.587, 23.437], [8.383, 7.126, 23.071], [3.131, 3.028, 23.495], [9.899, 9.593, 15.918], [5.281, 9.365, 15.758], [1.384, 8.596, 21.673], [10.128, 5.838, 23.439], [3.135, 9.712, 21.97], [3.028, 3.176, 17.871], [1.854, 2.26, 16.299], [6.916, 1.323, 13.138], [10.031, 3.511, 11.951], [4.9, 4.573, 17.774], [0.193, 0.935, 11.52], [9.555, 8.813, 10.862], [1.161, 4.542, 17.724], [6.262, 2.032, 18.898], [8.526, 0.295, 15.686], [1.536, 0.346, 15.647], [10.079, 6.616, 15.462], [6.195, 1.349, 15.162], [1.545, 9.964, 17.753], [10.254, 6.25, 12.254], [1.127, 1.803, 13.729], [1.745, 6.203, 12.366], [2.658, 8.793, 15.832], [9.996, 3.101, 17.727], [7.541, 3.894, 17.18], [8.634, 5.719, 12.352], [5.376, 8.461, 13.307], [8.355, 0.422, 19.068], [3.124, 7.083, 19.34]]}, "run_times": ["melt and quench of 2 cells with the learned potential PET-MAD, 64 runs (168 atoms): 2,435 to 5,540 s each on 4 vCPUs (AMD EPYC, Intel Xeon).", "r²SCAN relaxation, 128 runs (168 atoms): 388 to 6,854 s each on 16 vCPUs (AMD EPYC, Intel Xeon).", "HSE06 single point, 3 runs (168 atoms): 588 to 840 s each on 16 vCPUs (AMD EPYC)."]}